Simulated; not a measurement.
{"subject": "Diffusion of C as an interstitial along the coincidence interface of B20 CoSi(001) with N-terminated TiN(111)", "series": ["Interstitials diffusing along the coincidence interface of B20 CoSi(001) with N-terminated TiN(111), in which the moving element changes", "Diffusion of C as an interstitial along interfaces of CoSi (B20), in which the liner or cap changes"], "method": "Plane-wave PAW r²SCAN, at a cutoff of 510 eV, with no spin–orbit coupling, zero-point energy, tunnelling or entropy. The periodic cell has 249 sites and one defect, 8.8 Å from its images. Its size is fixed, as are the atoms at its second interface, 13.5 Å away through the CoSi and 8.8 Å on the other side. The perfect crystal's cell has 128 sites, and meshes that are about as dense. A learned potential proposed the defect's forms and the hops between them, some of several atoms at once, from 4.5 Å into the CoSi, where heights are negative, to 1.0 Å beyond the interface. The guest wasn't tried on the sites of the TiN or inside that, where it may lie lower. An optimiser of ours then relaxed on r²SCAN's forces the forms that might be lowest, and the forms and saddles of the lowest routes, aiming at 0.03 eV/Å, on 3 k-points and with a Gaussian smearing of 0.25 eV. Those runs had no spin. For some lesser hop it found only a path that stays under the route's top, and no saddle. Hops in which atoms pass from site to site in a ring round the cell, or that take an antisite about half its width from the rest of the defect, were left out. Each relaxed hop was traced from end to end, in steps that move no atom by more than about 1 Å, so a short one may have no points but its ends and its top. No frequencies were calculated. Each energy is a single point on 24 k-points, with a search for lower electronic states, extrapolated from a smearing of 0.15 eV. There the program solves a few k-points and interpolates to the rest, and the search's trials take a coarser mesh. The other methods are such single points on r²SCAN's deciding structures, on 24 k-points, scaled to their own volume of CoSi: PBEsol (480 eV, lengths × 1.0007) and RPBE (480 eV, lengths × 1.0174). Lengths, charges and moments are r²SCAN's. A route is a chain of hops that carries C on without end, at least partly along the named direction, and its migration barrier is its highest point over that defect's lowest form. Each migration barrier counts from the lowest state in its own cell, so where the interface binds the mover it can have a higher one than the crystal and still carry more.", "known_errors": "In random cases without a gap, a second search, twice as hard and on another potential, changed the easiest direction's value by 0.03 eV on average (2% of the mean value), and by over 0.1 eV in 4 of 32, and the other direction's by 0.02 eV on average (1% of the mean value), and by over 0.1 eV in 3 of 32. In tests, mostly of metals' grain boundaries, a new search in a cell of about twice the area changed the easiest direction's value by 0.15 eV on average (8% of the mean value), and by over 0.1 eV in 7 of 12, and the other direction's by 0.13 eV on average (6% of the mean value), and by over 0.1 eV in 3 of 11. One ordered boundary or interface at 0 K isn't a real one, which is more disordered and has many routes.", "lab_check": "This sort missed its lab check, of activation energies along wires' interfaces. Differences between liners or caps were off by 0.39 eV, or 128% of their measured size. Real liners and caps are often amorphous, and ours are crystals.", "clean_interface": {"method": "r²SCAN", "surface_cells_of_wire_and_partner": [6, 15], "angle_between_their_shortest_lattice_vectors_deg": 0.0, "wire_strain_percent": 0, "partner_principal_strains_percent": [1.5, -2.4], "wire_thickness_A": 13.5, "partner_thickness_A": 8.8, "wire_atoms_in_a_full_layer": 24, "wire_atoms_added_at_the_interface": 0, "wires_outer_layers": [{"atoms": 24, "spacing_from_the_partners_first_layer_A": 2.03}], "pairs_across_the_interface": {"Co-N": {"shortest_A": 1.83, "within_2.36_A": {"pairs_per_nm2": 7.8, "mean_A": 1.98}}, "Co-Ti": {"shortest_A": 2.67, "within_3.43_A": {"pairs_per_nm2": 9.5, "mean_A": 3.05}}, "Si-N": {"shortest_A": 1.73, "within_2.18_A": {"pairs_per_nm2": 6.9, "mean_A": 1.8}}, "Si-Ti": {"shortest_A": 2.82, "within_3.25_A": {"pairs_per_nm2": 9.5, "mean_A": 3.06}}}, "work_of_separation_J_m2": 1.67, "work_of_adhesion_against_a_perfect_face_J_m2": 1.67, "work_of_parting_one_layer_within_the_wire_J_m2": 3.31, "doubts": ["Some of these results are doubtful; see the notes after them."], "found_by": "learned potentials' searches over translations and the number of the wire's formula units, with the lowest forms relaxed in r²SCAN. The orientation and termination were chosen, and the interface was kept sharp.", "notes_on_the_results": {"doubts": ["It has an electronic state 0.53 eV a cell below the one in which it was relaxed."]}}, "doubts": ["Some of these results are doubtful; see the notes after them."], "in_the_perfect_crystal": [{"defect": "C as an interstitial", "searched": {"PET-MAD": {"starts": 27, "forms": 2, "paths": 31}, "r²SCAN": {"forms": 2, "paths": 2, "further_tops_looked_at": 1}}, "forms": [{"form": "A", "C": {"neighbours_A": {"Si": [1.73, 1.77], "Co": [1.81, 1.95, 2.01]}, "next_atom_beyond_those_A": 2.66, "Voronoi_volume_A3": 7.6, "Bader_charge_e": -2.06}, "over_the_lowest_form_eV": {"r²SCAN": 0.0}}, {"form": "B", "C": {"neighbours_A": {"Co": [1.85, 1.85, 1.85], "Si": [1.91, 1.92, 1.92]}, "next_atom_beyond_those_A": 2.76, "Voronoi_volume_A3": 6.7, "Bader_charge_e": -2.16}, "over_the_lowest_form_eV": {"r²SCAN": 0.07}}], "main_hops": [{"hop": 1, "between_forms": ["B", "A"], "atoms_that_move_A": [["C", 1.52]], "C_at_the_top": {"neighbours_A": {"Si": [1.79, 1.81, 2.07], "Co": [1.92, 2.12, 2.12]}, "next_atom_beyond_those_A": 2.31, "Voronoi_volume_A3": 7.1, "Bader_charge_e": -2.27}, "top_over_its_two_ends_eV": {"r²SCAN": [0.42, 0.49]}, "top_over_the_lowest_form_eV": {"r²SCAN": 0.49}}, {"hop": 2, "between_forms": ["A", "B"], "atoms_that_move_A": [["C", 1.75]], "C_at_the_top": {"neighbours_A": {"Co": [1.74, 1.77], "Si": [1.77]}, "next_atom_beyond_those_A": 2.07, "Voronoi_volume_A3": 7.8, "Bader_charge_e": -1.63}, "top_over_its_two_ends_eV": {"r²SCAN": [0.61, 0.54]}, "top_over_the_lowest_form_eV": {"r²SCAN": 0.61}}], "lowest_route_in_any_direction": {"hops_in_a_repeat": 8, "repeat_A": 4.38, "highest_hop": 2, "migration_barrier_eV": {"r²SCAN": 0.61, "PBEsol": 0.6, "RPBE": 0.5}}}], "at_the_interface": [{"defect": "C as an interstitial", "searched": {"PET-MAD": {"starts": 224, "forms": 107, "paths": 1257}, "r²SCAN": {"forms": 34, "paths": 26, "further_tops_looked_at": 28}}, "forms": [{"form": "A", "C": {"height_A": -0.37, "neighbours_A": {"N": [1.35]}, "next_atom_beyond_those_A": 1.82, "Voronoi_volume_A3": 7.5, "Bader_charge_e": -0.29, "moment_muB": -0.01}, "over_the_lowest_form_eV": {"r²SCAN": 0.0}}, {"form": "B", "C": {"height_A": -0.34, "neighbours_A": {"N": [1.34]}, "next_atom_beyond_those_A": 1.83, "Voronoi_volume_A3": 7.6, "Bader_charge_e": -0.36, "moment_muB": -0.0}, "over_the_lowest_form_eV": {"r²SCAN": 0.12}}, {"form": "C", "C": {"height_A": -0.44, "neighbours_A": {"N": [1.38]}, "next_atom_beyond_those_A": 1.81, "Voronoi_volume_A3": 8.2, "Bader_charge_e": -1.21, "moment_muB": -0.04}, "atoms_between_sites": ["C", "Si"], "host_atoms_well_off_their_sites": 1, "over_the_lowest_form_eV": {"r²SCAN": 0.18}}, {"form": "D", "C": {"height_A": -0.3, "neighbours_A": {"N": [1.27]}, "next_atom_beyond_those_A": 1.77, "Voronoi_volume_A3": 8.4, "Bader_charge_e": 0.18, "moment_muB": 0.0}, "over_the_lowest_form_eV": {"r²SCAN": 0.27}}, {"form": "E", "C": {"height_A": -0.36, "neighbours_A": {"N": [1.37]}, "next_atom_beyond_those_A": 1.86, "Voronoi_volume_A3": 8.0, "Bader_charge_e": -1.09, "moment_muB": 0.01}, "atoms_between_sites": ["C", "Si"], "host_atoms_well_off_their_sites": 1, "over_the_lowest_form_eV": {"r²SCAN": 0.98}}, {"form": "F", "C": {"height_A": -1.43, "neighbours_A": {"Si": [1.81, 1.82], "Co": [1.87, 1.91, 1.96]}, "next_atom_beyond_those_A": 2.67, "Voronoi_volume_A3": 8.3, "Bader_charge_e": -2.01, "moment_muB": 0.02}, "over_the_lowest_form_eV": {"r²SCAN": 1.2}}, {"form": "G", "C": {"height_A": -0.38, "neighbours_A": {"N": [1.35]}, "next_atom_beyond_those_A": 1.89, "Voronoi_volume_A3": 8.0, "Bader_charge_e": -0.46, "moment_muB": 0.02}, "atoms_between_sites": ["C", "Si"], "host_atoms_well_off_their_sites": 1, "over_the_lowest_form_eV": {"r²SCAN": 1.48}}, {"form": "H", "C": {"height_A": -0.42, "neighbours_A": {"N": [1.3]}, "next_atom_beyond_those_A": 1.8, "Voronoi_volume_A3": 7.8, "Bader_charge_e": -0.17, "moment_muB": 0.01}, "over_the_lowest_form_eV": {"r²SCAN": 1.51}}, {"form": "I", "C": {"height_A": 0.06, "neighbours_A": {"N": [1.38, 1.41]}, "next_atom_beyond_those_A": 1.86, "Voronoi_volume_A3": 7.0, "Bader_charge_e": 0.05, "moment_muB": 0.01}, "over_the_lowest_form_eV": {"r²SCAN": 2.06}}, {"form": "J", "C": {"height_A": -1.45, "neighbours_A": {"Co": [1.78, 1.85, 1.98], "Si": [1.89, 2.07]}, "next_atom_beyond_those_A": 2.49, "Voronoi_volume_A3": 8.3, "Bader_charge_e": -1.68, "moment_muB": -0.01}, "atoms_between_sites": ["C", "Co"], "host_atoms_well_off_their_sites": 1, "over_the_lowest_form_eV": {"r²SCAN": 2.36}}], "main_hops": [{"hop": 1, "between_forms": ["E", "F"], "atoms_that_move_A": [["C", 1.22], ["Si", 1.12]], "C_at_the_top": {"height_A": -1.01, "neighbours_A": {"Si": [1.8, 1.8], "Co": [1.93, 2.05, 2.28], "N": [2.08]}, "next_atom_beyond_those_A": 2.91, "Voronoi_volume_A3": 8.2, "Bader_charge_e": -1.91, "moment_muB": -0.03}, "top_over_its_two_ends_eV": {"r²SCAN": [1.33, 1.12]}, "top_over_the_lowest_form_eV": {"r²SCAN": 2.32}}, {"hop": 2, "between_forms": ["B", "G"], "atoms_that_move_A": [["C", 2.26], ["Si", 1.1]], "C_at_the_top": {"height_A": -0.04, "neighbours_A": {"N": [1.35]}, "next_atom_beyond_those_A": 1.84, "Voronoi_volume_A3": 7.2, "Bader_charge_e": 0.24, "moment_muB": 0.0}, "top_over_its_two_ends_eV": {"r²SCAN": [2.34, 0.98]}, "top_over_the_lowest_form_eV": {"r²SCAN": 2.46}}, {"hop": 3, "between_forms": ["J", "F"], "atoms_that_move_A": [["C", 1.71], ["Co", 0.97]], "C_at_the_top": {"height_A": -1.44, "neighbours_A": {"Co": [1.76, 1.83, 2.03], "Si": [1.82, 2.02]}, "next_atom_beyond_those_A": 2.7, "Voronoi_volume_A3": 8.1, "Bader_charge_e": -1.74, "moment_muB": 0.0}, "top_over_its_two_ends_eV": {"r²SCAN": [0.17, 1.33]}, "top_over_the_lowest_form_eV": {"r²SCAN": 2.53}}, {"hop": 4, "between_forms": ["I", "C"], "atoms_that_move_A": [["C", 1.51]], "C_at_the_top": {"height_A": -0.0, "neighbours_A": {"N": [1.31]}, "next_atom_beyond_those_A": 1.83, "Voronoi_volume_A3": 7.7, "Bader_charge_e": -0.11, "moment_muB": -0.02}, "top_over_its_two_ends_eV": {"r²SCAN": [0.52, 2.4]}, "top_over_the_lowest_form_eV": {"r²SCAN": 2.58}}, {"hop": 5, "between_forms": ["H", "C"], "atoms_that_move_A": [["C", 2.61], ["Si", 0.82]], "C_at_the_top": {"height_A": 0.01, "neighbours_A": {"N": [1.29]}, "next_atom_beyond_those_A": 1.82, "Voronoi_volume_A3": 7.7, "Bader_charge_e": 0.42, "moment_muB": 0.0}, "top_over_its_two_ends_eV": {"r²SCAN": [1.19, 2.51]}, "top_over_the_lowest_form_eV": {"r²SCAN": 2.69}}, {"hop": 6, "between_forms": ["J", "H"], "atoms_that_move_A": [["C", 1.5], ["Co", 0.97]], "C_at_the_top": {"height_A": -0.53, "neighbours_A": {"N": [1.37]}, "next_atom_beyond_those_A": 1.84, "Voronoi_volume_A3": 8.3, "Bader_charge_e": -0.58, "moment_muB": -0.03}, "top_over_its_two_ends_eV": {"r²SCAN": [0.38, 1.23]}, "top_over_the_lowest_form_eV": {"r²SCAN": 2.74}}, {"hop": 7, "between_forms": ["D", "I"], "atoms_that_move_A": [["C", 1.82]], "C_at_the_top": {"height_A": -0.02, "neighbours_A": {"N": [1.32]}, "next_atom_beyond_those_A": 1.85, "Voronoi_volume_A3": 7.4, "Bader_charge_e": -0.15, "moment_muB": 0.03}, "top_over_its_two_ends_eV": {"r²SCAN": [2.53, 0.74]}, "top_over_the_lowest_form_eV": {"r²SCAN": 2.8}}], "lowest_route_along_[100]": {"hops_in_a_repeat": 10, "repeat_A": {"[100]": 8.76, "[010]": 0.0}, "highest_hop": 6, "migration_barrier_eV": {"r²SCAN": 2.74, "PBEsol": 2.17, "RPBE": 2.6}}, "lowest_route_along_[010]": {"hops_in_a_repeat": 14, "repeat_A": {"[100]": 4.38, "[010]": 13.15}, "highest_hop": 7, "migration_barrier_eV": {"r²SCAN": 2.8, "PBEsol": 2.43, "RPBE": 2.6}}}], "result": {"in the perfect crystal": {"migration_barrier_eV": {"r²SCAN": 0.61, "PBEsol": 0.6, "RPBE": 0.5}}, "along [100]": {"migration_barrier_eV": {"r²SCAN": 2.74, "PBEsol": 2.17, "RPBE": 2.6}}, "along [010]": {"migration_barrier_eV": {"r²SCAN": 2.8, "PBEsol": 2.43, "RPBE": 2.6}}, "segregation_energy_eV_negative_if_bound": {"r²SCAN": -3.93, "PBEsol": -3.74, "RPBE": -3.73}, "easiest_top_over_the_lowest_state_in_the_perfect_crystal_eV": {"r²SCAN": -1.2, "PBEsol": -1.56, "RPBE": -1.13}, "easiest_direction_less_the_perfect_crystal_eV": {"r²SCAN": 2.13, "PBEsol": 1.58, "RPBE": 2.1}, "agreement": "The methods agree on the sign. In r²SCAN, PBEsol and RPBE the migration barrier is higher along the interface. They span 0.55 eV, or 26% of the largest.", "with_the_segregation_energy_counted": {"about": "That difference plus the segregation energy is the change in the activation energy of the flux that this defect carries, while it's dilute and in equilibrium with the perfect crystal. A strongly bound one soon fills its sites, and then gains less. Another defect may carry more.", "easiest_direction_less_the_perfect_crystal_eV": {"r²SCAN": -1.81, "PBEsol": -2.16, "RPBE": -1.63}, "agreement": "The methods agree on the sign. In r²SCAN, PBEsol and RPBE that flux has a lower activation energy along the interface. They span 0.53 eV, or 25% of the largest."}, "log10_rates": {"about": "The common logarithm of (kT/h) exp(−E/kT), per second, with that migration barrier as E. The prefactor is assumed, and entropies and correlation are left out, so it may be off by a few powers of ten. It's for a defect that is already there.", "at_100_C": {"easiest direction": {"r²SCAN": -24.1, "PBEsol": -16.4, "RPBE": -22.2, "spread": 7.7}, "perfect crystal": {"r²SCAN": 4.7, "PBEsol": 4.8, "RPBE": 6.1, "spread": 1.4}}, "at_400_C": {"easiest direction": {"r²SCAN": -7.4, "PBEsol": -3.1, "RPBE": -6.3, "spread": 4.3}, "perfect crystal": {"r²SCAN": 8.6, "PBEsol": 8.7, "RPBE": 9.4, "spread": 0.8}}}}, "structures": {"of": "C as an interstitial, at the interface, relaxed in r²SCAN", "cell_A": [[8.7644, 0.0, 0.0], [-4.3822, 13.1466, 0.0], [0.7467, -0.1852, 22.2947]], "interface_at_z_A": 11.15, "symbols": "Co Co Co Co Co Co Si Si Si Si Si Si Si Si Si Si Si Si Co Co Co Co Co Co Ti Ti Ti Ti Ti Ti Ti Ti Ti Ti Ti Ti Ti Ti Ti N N N N N N N N N N N N N N N Co Co Co Co Co Co Si Si Si Si Si Si Si Si Si Si Si Si Co Co Co Co Co Co Co Co Co Co Co Co Si Si Si Si Si Si Si Si Si Si Si Si Co Co Co Co Co Co Co Co Co Co Co Co Si Si Si Si Si Si Si Si Si Si Si Si Co Co Co Co Co Co Co Co Co Co Co Co Si Si Si Si Si Si Si Si Si Si Si Si Co Co Co Co Co Co Co Co Co Co Co Co Si Si Si Si Si Si Si Si Si Si Si Si Co Co Co Co Co Co N N N N N N N N N N N N N N N Ti Ti Ti Ti Ti Ti Ti Ti Ti Ti Ti Ti Ti Ti Ti N N N N N N N N N N N N N N N Ti Ti Ti Ti Ti Ti Ti Ti Ti Ti Ti Ti Ti Ti Ti N N N N N N N N N N N N N N N C", "lowest_form_A": [[2.19, 0.26, 20.64], [2.17, 4.98, 20.78], [2.13, 9.24, 20.64], [6.23, 0.25, 20.74], [6.24, 5.01, 20.77], [-2.13, 9.06, 20.65], [-3.1, 11.27, 20.81], [1.3, 2.8, 20.68], [1.28, 7.08, 20.81], [0.89, 11.25, 20.68], [5.29, 2.73, 20.65], [5.33, 7.13, 20.63], [4.17, 0.26, 21.62], [4.19, 4.74, 21.66], [4.22, 9.08, 21.67], [8.55, 0.3, 20.89], [-0.21, 4.94, 20.76], [-0.11, 9.06, 21.65], [-1.06, 11.27, 21.85], [3.29, 2.58, 21.79], [3.35, 7.0, 21.85], [3.39, 11.31, 21.54], [7.63, 2.66, 21.03], [-0.96, 6.96, 21.7], [0.03, 7.05, 18.05], [7.4, 4.31, 18.06], [-1.31, 9.66, 18.14], [5.98, 6.96, 17.9], [4.49, 4.38, 17.97], [-2.78, 12.29, 18.07], [4.48, 9.56, 18.07], [3.06, 6.92, 18.03], [1.6, 4.38, 18.03], [0.09, 1.75, 17.89], [3.06, 12.15, 18.19], [1.58, 9.6, 18.06], [6.02, 1.68, 18.02], [0.12, 12.3, 17.92], [3.07, 1.72, 18.06], [-1.41, 7.95, 19.09], [5.95, 5.24, 18.94], [-2.85, 10.47, 19.24], [4.56, 7.7, 19.06], [3.01, 5.2, 19.04], [8.91, 0.1, 19.11], [3.03, 10.43, 19.18], [1.57, 7.88, 19.21], [0.08, 5.27, 19.01], [7.46, 2.6, 19.04], [5.96, -0.02, 18.96], [0.19, 10.66, 19.1], [4.57, 2.64, 19.04], [3.08, 0.03, 19.01], [1.53, 2.6, 18.97], [4.82, 10.55, 0.62], [0.28, 1.77, 0.3], [0.41, 6.21, 0.62], [0.46, 10.61, 0.63], [4.83, 1.88, 0.5], [4.82, 6.26, 0.66], [-3.14, 12.87, 0.63], [1.23, 4.11, 0.63], [1.29, 8.5, 0.71], [1.32, 12.82, 0.6], [5.76, 4.09, 0.53], [5.7, 8.44, 0.67], [-1.68, 10.62, 1.57], [2.68, 1.85, 1.47], [2.69, 6.25, 1.55], [2.67, 10.68, 1.46], [7.02, 1.88, 1.27], [-1.69, 6.22, 1.45], [-0.82, 12.78, 1.55], [3.59, 4.01, 1.53], [3.57, 8.43, 1.59], [3.54, 12.78, 1.51], [-0.84, 3.97, 1.52], [-0.82, 8.39, 1.57], [1.34, 0.55, 2.78], [1.35, 4.92, 2.78], [1.36, 9.34, 2.84], [5.74, 0.56, 2.75], [5.75, 4.91, 2.76], [5.74, 9.32, 2.84], [4.86, 11.46, 2.86], [0.47, 2.66, 2.78], [0.49, 7.08, 2.86], [0.5, 11.47, 2.87], [4.9, 2.67, 2.78], [4.89, 7.07, 2.86], [3.5, 0.49, 3.66], [3.51, 4.88, 3.64], [3.49, 9.29, 3.7], [7.87, 0.5, 3.62], [-0.88, 4.88, 3.63], [-0.88, 9.27, 3.71], [-1.75, 11.5, 3.75], [2.62, 2.72, 3.66], [2.63, 7.14, 3.72], [2.64, 11.51, 3.72], [7.01, 2.72, 3.66], [-1.74, 7.13, 3.71], [4.82, 10.6, 5.03], [0.45, 1.81, 4.92], [0.45, 6.22, 4.97], [0.44, 10.61, 5.02], [4.84, 1.8, 4.93], [4.83, 6.21, 4.96], [-3.07, 12.82, 5.03], [1.31, 4.07, 4.97], [1.32, 8.47, 5.06], [1.31, 12.81, 5.04], [5.71, 4.05, 4.96], [5.71, 8.46, 5.05], [-1.67, 10.65, 5.93], [2.7, 1.84, 5.78], [2.69, 6.28, 5.82], [2.67, 10.67, 5.91], [7.08, 1.85, 5.79], [-1.67, 6.28, 5.82], [-0.82, 12.75, 5.93], [3.57, 4.0, 5.81], [3.55, 8.43, 5.91], [3.55, 12.76, 5.9], [-0.82, 4.02, 5.83], [-0.82, 8.43, 5.94], [1.39, 0.54, 7.14], [1.37, 4.96, 7.09], [1.36, 9.37, 7.19], [5.78, 0.53, 7.12], [5.79, 4.92, 7.07], [5.8, 9.32, 7.18], [4.89, 11.48, 7.27], [0.53, 2.71, 7.07], [0.52, 7.13, 7.25], [0.46, 11.46, 7.47], [4.9, 2.66, 7.13], [4.89, 7.08, 7.15], [3.56, 0.53, 8.06], [3.5, 4.84, 7.9], [3.45, 9.22, 8.09], [7.84, 0.43, 8.06], [-0.85, 4.9, 8.0], [-0.8, 9.24, 8.19], [-1.72, 11.48, 8.31], [2.66, 2.7, 7.93], [2.63, 7.12, 8.08], [2.51, 11.53, 8.43], [7.06, 2.77, 8.0], [-1.74, 7.08, 8.02], [4.78, 10.53, 9.25], [0.42, 1.88, 9.1], [0.51, 6.19, 9.3], [0.34, 10.44, 9.97], [5.09, 1.81, 9.28], [4.81, 6.1, 9.14], [-2.98, 13.0, 9.42], [1.36, 4.11, 9.26], [1.26, 8.17, 10.26], [1.37, 12.81, 10.15], [5.78, 4.08, 9.28], [5.63, 8.34, 9.35], [-2.01, 10.26, 10.37], [2.1, 2.13, 10.44], [2.78, 5.98, 10.25], [2.78, 10.32, 10.35], [7.21, 1.88, 10.2], [6.78, 5.97, 10.42], [-0.88, 13.44, 10.37], [3.59, 3.85, 9.98], [3.63, 8.12, 10.26], [3.76, 12.87, 10.34], [-0.66, 4.08, 10.34], [-1.07, 8.09, 10.25], [7.36, 2.65, 11.8], [1.56, 13.01, 11.96], [6.01, 5.39, 11.97], [4.47, 2.56, 12.0], [3.0, -0.08, 12.1], [4.46, 7.92, 11.99], [3.0, 5.28, 11.9], [1.6, 2.52, 12.05], [8.91, -0.05, 12.02], [2.98, 10.5, 12.06], [1.54, 7.85, 12.01], [0.03, 5.17, 11.95], [0.13, 10.52, 11.98], [-1.36, 7.87, 12.08], [-2.73, 10.48, 11.96], [0.1, 3.52, 12.93], [7.42, 0.84, 12.93], [-1.34, 6.17, 13.13], [5.94, 3.52, 13.04], [4.47, 0.79, 13.04], [5.94, 8.73, 13.06], [4.5, 6.18, 12.95], [3.0, 3.53, 13.09], [1.55, 0.8, 13.13], [4.51, 11.4, 12.97], [3.05, 8.73, 13.02], [1.5, 6.1, 13.01], [1.54, 11.36, 13.12], [0.08, 8.8, 12.97], [-1.32, 11.38, 13.06], [7.42, 4.34, 14.27], [5.96, 1.73, 14.26], [5.94, 7.02, 14.32], [4.49, 4.39, 14.25], [3.05, 1.74, 14.33], [4.49, 9.63, 14.32], [3.01, 7.0, 14.3], [1.54, 4.35, 14.27], [0.09, 1.71, 14.3], [3.05, 12.24, 14.3], [1.56, 9.61, 14.36], [0.12, 7.0, 14.34], [0.12, 12.24, 14.36], [-1.34, 9.63, 14.34], [-2.82, 12.21, 14.34], [0.11, 5.2, 15.54], [7.42, 2.62, 15.46], [-1.33, 7.91, 15.54], [5.94, 5.26, 15.48], [4.51, 2.61, 15.5], [-2.81, 10.49, 15.57], [4.47, 7.87, 15.54], [3.04, 5.25, 15.47], [1.58, 2.6, 15.51], [8.86, -0.07, 15.57], [3.06, 10.48, 15.58], [1.56, 7.88, 15.55], [5.99, 0.02, 15.49], [0.11, 10.5, 15.56], [3.03, -0.01, 15.53], [-1.33, 6.13, 16.71], [5.97, 3.49, 16.69], [5.96, 8.77, 16.77], [4.48, 6.1, 16.72], [3.03, 3.49, 16.71], [4.49, 11.36, 16.82], [3.03, 8.72, 16.8], [1.56, 6.12, 16.74], [0.1, 3.5, 16.7], [7.42, 0.86, 16.7], [1.61, 11.38, 16.75], [0.11, 8.78, 16.8], [4.5, 0.9, 16.72], [-1.36, 11.38, 16.77], [1.58, 0.85, 16.74], [4.12, 2.13, 10.78]], "top_of_the_easiest_route_A": [[2.19, 0.26, 20.64], [2.17, 4.98, 20.78], [2.13, 9.24, 20.64], [6.23, 0.25, 20.74], [6.24, 5.01, 20.77], [-2.13, 9.06, 20.65], [-3.1, 11.27, 20.81], [1.3, 2.8, 20.68], [1.28, 7.08, 20.81], [0.89, 11.25, 20.68], [5.29, 2.73, 20.65], [5.33, 7.13, 20.63], [4.17, 0.26, 21.62], [4.19, 4.74, 21.66], [4.22, 9.08, 21.67], [8.55, 0.3, 20.89], [-0.21, 4.94, 20.76], [-0.11, 9.06, 21.65], [-1.06, 11.27, 21.85], [3.29, 2.58, 21.79], [3.35, 7.0, 21.85], [3.39, 11.31, 21.54], [7.63, 2.66, 21.03], [-0.96, 6.96, 21.7], [0.03, 7.05, 18.05], [7.4, 4.31, 18.06], [-1.31, 9.66, 18.14], [5.98, 6.96, 17.9], [4.49, 4.38, 17.97], [-2.78, 12.29, 18.07], [4.48, 9.56, 18.07], [3.06, 6.92, 18.03], [1.6, 4.38, 18.03], [0.09, 1.75, 17.89], [3.06, 12.15, 18.19], [1.58, 9.6, 18.06], [6.02, 1.68, 18.02], [0.12, 12.3, 17.92], [3.07, 1.72, 18.06], [-1.41, 7.95, 19.09], [5.95, 5.24, 18.94], [-2.85, 10.47, 19.24], [4.56, 7.7, 19.06], [3.01, 5.2, 19.04], [8.91, 0.1, 19.11], [3.03, 10.43, 19.18], [1.57, 7.88, 19.21], [0.08, 5.27, 19.01], [7.46, 2.6, 19.04], [5.96, -0.02, 18.96], [0.19, 10.66, 19.1], [4.57, 2.64, 19.04], [3.08, 0.03, 19.01], [1.53, 2.6, 18.97], [4.81, 10.56, 0.62], [0.27, 1.78, 0.3], [0.41, 6.22, 0.64], [0.45, 10.62, 0.64], [4.82, 1.89, 0.51], [4.82, 6.26, 0.68], [-3.14, 12.88, 0.63], [1.23, 4.12, 0.64], [1.28, 8.5, 0.72], [1.32, 12.83, 0.61], [5.76, 4.1, 0.54], [5.69, 8.44, 0.67], [-1.69, 10.63, 1.57], [2.68, 1.87, 1.48], [2.68, 6.26, 1.56], [2.66, 10.69, 1.47], [7.02, 1.9, 1.28], [-1.7, 6.23, 1.46], [-0.83, 12.8, 1.55], [3.58, 4.03, 1.55], [3.56, 8.43, 1.6], [3.53, 12.8, 1.52], [-0.85, 3.99, 1.54], [-0.83, 8.4, 1.58], [1.33, 0.58, 2.78], [1.34, 4.93, 2.81], [1.34, 9.35, 2.84], [5.73, 0.59, 2.76], [5.74, 4.93, 2.79], [5.72, 9.33, 2.84], [4.85, 11.48, 2.85], [0.46, 2.69, 2.81], [0.48, 7.09, 2.88], [0.48, 11.49, 2.87], [4.88, 2.7, 2.81], [4.88, 7.08, 2.88], [3.49, 0.53, 3.67], [3.5, 4.9, 3.67], [3.47, 9.31, 3.7], [7.85, 0.55, 3.63], [-0.89, 4.9, 3.66], [-0.89, 9.29, 3.71], [-1.76, 11.53, 3.74], [2.61, 2.75, 3.69], [2.61, 7.15, 3.74], [2.62, 11.54, 3.72], [6.99, 2.76, 3.69], [-1.76, 7.14, 3.74], [4.8, 10.63, 5.0], [0.43, 1.86, 4.96], [0.43, 6.24, 5.01], [0.42, 10.64, 5.01], [4.82, 1.86, 4.97], [4.81, 6.24, 5.01], [-3.09, 12.87, 5.02], [1.3, 4.09, 5.01], [1.29, 8.49, 5.08], [1.29, 12.86, 5.04], [5.68, 4.09, 5.03], [5.68, 8.48, 5.06], [-1.69, 10.68, 5.9], [2.69, 1.9, 5.83], [2.67, 6.3, 5.87], [2.65, 10.7, 5.9], [7.05, 1.92, 5.84], [-1.7, 6.3, 5.87], [-0.84, 12.8, 5.92], [3.54, 4.04, 5.89], [3.52, 8.46, 5.93], [3.53, 12.84, 5.88], [-0.85, 4.06, 5.89], [-0.84, 8.45, 5.94], [1.39, 0.6, 7.13], [1.36, 4.97, 7.15], [1.32, 9.39, 7.19], [5.73, 0.59, 7.14], [5.74, 4.97, 7.16], [5.76, 9.36, 7.19], [4.88, 11.54, 7.16], [0.51, 2.75, 7.14], [0.49, 7.15, 7.28], [0.44, 11.5, 7.37], [4.86, 2.69, 7.26], [4.86, 7.14, 7.21], [3.54, 0.53, 8.1], [3.47, 4.9, 8.03], [3.38, 9.32, 8.12], [7.83, 0.54, 8.02], [-0.86, 4.94, 8.07], [-0.83, 9.29, 8.19], [-1.74, 11.5, 8.15], [2.66, 2.76, 8.07], [2.6, 7.19, 8.1], [2.54, 11.61, 8.16], [7.01, 2.82, 8.09], [-1.76, 7.11, 8.08], [4.76, 10.71, 9.17], [0.42, 1.91, 9.15], [0.54, 6.23, 9.35], [0.34, 10.51, 9.99], [4.84, 1.86, 9.49], [4.84, 6.19, 9.25], [-3.1, 12.94, 9.36], [1.35, 4.09, 9.37], [1.22, 8.28, 10.25], [1.25, 12.94, 10.26], [5.67, 4.07, 9.37], [5.61, 8.51, 9.36], [-2.04, 10.51, 10.35], [2.35, 1.9, 10.35], [2.74, 6.06, 10.26], [2.65, 10.83, 10.28], [7.14, 1.88, 10.2], [6.82, 6.0, 10.46], [-1.06, 12.89, 10.27], [3.57, 3.9, 10.39], [3.98, 9.17, 10.84], [3.63, 12.91, 10.24], [-0.66, 4.1, 10.38], [-1.1, 8.16, 10.25], [7.38, 2.65, 11.79], [1.53, 13.03, 12.03], [6.02, 5.39, 12.0], [4.48, 2.68, 11.87], [3.02, -0.02, 12.07], [4.46, 7.71, 11.93], [3.04, 5.23, 11.84], [1.63, 2.45, 11.92], [8.87, -0.09, 11.99], [3.02, 10.44, 12.0], [1.6, 7.88, 11.96], [0.06, 5.18, 11.94], [0.17, 10.5, 11.98], [-1.38, 7.85, 12.07], [-2.73, 10.47, 11.99], [0.15, 3.47, 12.89], [7.44, 0.84, 12.92], [-1.32, 6.14, 13.16], [5.93, 3.55, 12.96], [4.49, 0.96, 12.91], [6.01, 8.74, 13.11], [4.52, 6.08, 13.12], [3.03, 3.49, 12.98], [1.57, 0.81, 13.08], [4.53, 11.41, 13.0], [3.0, 8.71, 13.16], [1.51, 6.07, 12.99], [1.57, 11.35, 13.13], [0.09, 8.79, 12.94], [-1.29, 11.43, 12.99], [7.43, 4.33, 14.27], [5.96, 1.74, 14.23], [5.96, 7.01, 14.34], [4.49, 4.35, 14.26], [3.05, 1.73, 14.28], [4.5, 9.61, 14.31], [3.01, 6.97, 14.31], [1.56, 4.33, 14.24], [0.09, 1.71, 14.27], [3.06, 12.23, 14.3], [1.57, 9.59, 14.35], [0.14, 6.99, 14.32], [0.12, 12.23, 14.34], [-1.33, 9.62, 14.33], [-2.8, 12.22, 14.32], [0.12, 5.2, 15.54], [7.42, 2.62, 15.44], [-1.32, 7.88, 15.54], [5.96, 5.25, 15.5], [4.5, 2.62, 15.47], [-2.82, 10.48, 15.55], [4.49, 7.86, 15.55], [3.03, 5.24, 15.48], [1.57, 2.6, 15.48], [8.86, -0.07, 15.55], [3.07, 10.47, 15.58], [1.57, 7.85, 15.56], [5.98, -0.0, 15.49], [0.11, 10.46, 15.55], [3.04, -0.03, 15.51], [-1.32, 6.11, 16.72], [5.97, 3.48, 16.68], [5.97, 8.77, 16.77], [4.48, 6.09, 16.72], [3.03, 3.48, 16.71], [4.5, 11.36, 16.82], [3.03, 8.72, 16.8], [1.56, 6.11, 16.75], [0.1, 3.49, 16.69], [7.42, 0.86, 16.69], [1.61, 11.38, 16.74], [0.11, 8.77, 16.8], [4.5, 0.89, 16.7], [-1.35, 11.38, 16.76], [1.59, 0.85, 16.73], [4.27, 7.37, 10.62]]}, "notes_on_the_results": {"doubts": ["For C as an interstitial, at the interface: in r²SCAN, the cell without the defect is magnetic, which may be an artefact.", "For C as an interstitial, at the interface: the final single point at its lowest form is magnetic, which lowers it by 0.58 eV in r²SCAN, and it wasn't relaxed in that state.", "For C as an interstitial, at the interface: the final single point at its highest point along [100] is magnetic, which lowers it by 0.53 eV in r²SCAN, and it wasn't relaxed in that state.", "For C as an interstitial, at the interface: the final single point at its highest point along [010] is magnetic, which lowers it by 0.59 eV in r²SCAN, and it wasn't relaxed in that state.", "r²SCAN gives CoSi moments here that are probably that functional's error, and which have moved its values at such interfaces by up to about 30%. So the other methods are the better guide."]}, "run_times": ["search for forms and paths on the learned potential PET-MAD (250 atoms): 11,231 s on 16 vCPUs (Intel Xeon).", "r²SCAN relaxations of forms, paths and saddles in the DFT code, 28 runs (250 atoms): 25 to 293 s each on one H100.", "force constants on the learned potential PET-MAD, from which DFT's optimiser starts, 22 runs (250 atoms): 75 to 700 s each on 8 vCPUs (AMD EPYC, AMD EPYC 9755, Intel Xeon).", "search for forms and paths on the learned potential PET-MAD, 24 runs (129 to 250 atoms): 3 to 8,540 s each on 8 vCPUs (AMD EPYC, AMD EPYC 9755, Intel Xeon).", "r²SCAN single point, with a search for lower electronic states, in the DFT code, 21 runs (129 to 250 atoms): 35 to 701 s each on one H100.", "PBEsol stresses of the perfect crystal, for its lattice, in the DFT code (8 atoms): 11 s on 16 vCPUs (AMD EPYC).", "PBEsol single point, with a search for lower electronic states, in the DFT code, 7 runs (129 to 250 atoms): 22 to 41 s each on one H100.", "RPBE stresses of the perfect crystal, for its lattice, in the DFT code (8 atoms): 11 s on 16 vCPUs (AMD EPYC).", "RPBE single point, with a search for lower electronic states, in the DFT code, 6 runs (129 to 250 atoms): 22 to 201 s each on one H100.", "r²SCAN single point, with a search for lower electronic states, in the DFT code, 2 runs (128 to 249 atoms): 32 to 430 s each on one H200.", "RPBE single point, with a search for lower electronic states, in the DFT code, 2 runs (128 to 249 atoms): 22 to 133 s each on one H200.", "r²SCAN relaxations of forms, paths and saddles in the DFT code, 6 runs (129 atoms): 107 to 2,274 s each on 8 vCPUs (AMD EPYC, Intel Xeon).", "PBEsol single point, with a search for lower electronic states, in the DFT code (128 atoms): 23 s on one H200."]}